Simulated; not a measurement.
{"material": "amorphous Ga₀.₈Si₀.₂O₁.₁₆N₀.₂₉ on monolayer MoTe₂", "family": "amorphous insulators on monolayer channels", "design": {"channel": "MoTe2", "host": "Ga", "guest": "Si", "share": 0.2, "nitrogen": 0.2}, "what": "one periodic stack of amorphous Ga₀.₈Si₀.₂O₁.₁₆N₀.₂₉ and monolayer MoTe₂, with two interfaces", "formula": "Ga56Mo12H8N22O83Si14Te24", "method": "A stack is periodic, with one perfect trigonal prismatic sheet of 12 formula units between the two faces of a film of the insulator. The film was melted and quenched alone by the learned potential PET-MAD, with every mass set to 25 u, and four hydrogens on each face, which extra anions balance (two H₂O in an oxide). Restraints kept it within 21 Å, the anions apart, and each hydrogen on an anion near its face. That potential, with D3's dispersion, laid the sheet on the film and set the stack's height. Then r²SCAN+rVV10 relaxed its atoms for up to about eight steps at Γ, and r²SCAN at one other k-point lined up the sheet and the film's middle by the potentials at their atoms. The insulator's edges are medians over 6 cells of the glass alone, which PET-MAD quenched and r²SCAN relaxed. They are from PBE0 with 1/ε∞ of exact exchange, in one snapshot of PET-MAD's zero-point and 300 K vibrations. The sheet is cut from the 2H crystal, as r²SCAN+rVV10 relaxes that. Its edges are the free sheet's in HSE06, each moved as spin–orbit coupling moves r²SCAN's. The code is our DFT code, but for the crystal, the spin–orbit shifts and the glass's ε∞, which are VASP's.", "check_against_measurements": {"summary": "This method failed its check, against 20 barriers for holes by photoemission on MoS₂ and WS₂ of one or more layers. A change of insulator was 1.31 eV off (root mean square), where 0.5 was allowed and predicting no change gives 1.28. The values were 1.0 eV off, and the worst, one each of TiO₂ and ZnO, 2.5 eV. Three changes of channel on silica were 0.95 eV off, against 0.57. Six conduction edges by internal photoemission were from 0.4 eV too low to 1.4 eV too high. These figures are from before hydrogen was tethered to the anions in the melt. The channel's gap, which the barrier for electrons subtracts, is unchecked, as are the density, the permittivity and the bonds.", "properties": {}}, "caveats": ["The barriers rest on the dipoles of the film's faces, which the potential and the assumed amount of hydrogen set, and the standard errors leave that out. The potential feels no long-range field, and nothing keeps a film unpolarised. So a stack's barriers are for the film's middle, between faces whose own can differ by 2 eV. An insulator that is grown on a sheet may meet it quite differently, and its screening of the sheet's gap isn't included.", "A stack has a gap if r²SCAN gives it over 0.3 eV at its one k-point. The others are averaged in, and the mean is unsound if they are the majority.", "By our own rule, a cell is partly crystallised if its cations' strongest Bragg peak is over half a perfect crystal's. Glassy ones have 0.15 to 0.4 of it, and some lie between.", "The hybrid's gaps of these glasses can miss those of real films by about 2 eV either way. Silica's is 9.9 eV against a measured 8.9 (Afanas'ev and Stesmans, 2000).", "The quick quench leaves defects in some films, such as molecules of water, or silicon with under four anions."], "this_stack": {"electron_barrier_ev": -0.555, "hole_barrier_ev": 3.537, "r2scan_gap_at_one_k_point_ev": 0.703}, "mean_of_all_stacks": {"electron_barrier_ev": -0.237, "hole_barrier_ev": 3.215, "percent_with_a_gap": 93.75}, "partly_crystallised": false, "strongest_bragg_peak_of_the_cations": 0.159, "closest_pair_across_without_hydrogen": {"atoms": "Te–O", "angstrom": 3.06}, "hydrogens_on_no_anion": 0, "oxygens_with_two_or_more_hydrogens": 0, "silicons_with_under_four_anions": 0, "quench_ps": 15.0, "structure_from_learned_potential": {"lattice_angstrom": [[12.271, 0.0, 0.0], [-6.135, 10.627, 0.0], [0.0, 0.0, 27.108]], "sites_fractional": [["Mo", 0.166, 0.644, 0.0539], ["Te", 0.8307, 0.3087, 0.9882], ["Te", 0.8292, 0.3084, 0.1198], ["Mo", 0.3305, 0.9796, 0.0559], ["Te", 0.999, 0.6442, 0.9876], ["Te", 0.9999, 0.6462, 0.1182], ["Mo", 0.1646, 0.144, 0.055], ["Te", 0.8304, 0.8109, 0.9877], ["Te", 0.8319, 0.8115, 0.1202], ["Mo", 0.3311, 0.4766, 0.0554], ["Te", 0.9984, 0.1436, 0.988], ["Te", 0.9971, 0.1429, 0.1212], ["Mo", 0.4987, 0.8111, 0.0554], ["Te", 0.1638, 0.4736, 0.9891], ["Te", 0.1635, 0.4773, 0.1209], ["Mo", 0.4973, 0.3104, 0.055], ["Te", 0.1661, 0.9794, 0.9881], ["Te", 0.1618, 0.9765, 0.1218], ["Mo", 0.6643, 0.6448, 0.0544], ["Te", 0.3309, 0.3105, 0.9884], ["Te", 0.3311, 0.3099, 0.1217], ["Mo", 0.8309, 0.9775, 0.0542], ["Te", 0.4962, 0.6435, 0.9888], ["Te", 0.4985, 0.6439, 0.1215], ["Mo", 0.6626, 0.1421, 0.0543], ["Te", 0.3341, 0.8161, 0.99], ["Te", 0.3306, 0.8105, 0.1211], ["Mo", 0.8313, 0.4767, 0.0538], ["Te", 0.4959, 0.1435, 0.9885], ["Te", 0.4983, 0.145, 0.1217], ["Mo", 0.9987, 0.8127, 0.0536], ["Te", 0.6635, 0.4768, 0.9884], ["Te", 0.6654, 0.4782, 0.1206], ["Mo", 0.997, 0.3087, 0.0549], ["Te", 0.6635, 0.976, 0.9877], ["Te", 0.6652, 0.9775, 0.1211], ["N", 0.6235, 0.9875, 0.4219], ["O", 0.2553, 0.2646, 0.6395], ["O", 0.8704, 0.8077, 0.7284], ["N", 0.9962, 0.1698, 0.6764], ["O", 0.8675, 0.6573, 0.6602], ["O", 0.0602, 0.5537, 0.2715], ["O", 0.7153, 0.1303, 0.3422], ["O", 0.1143, 0.0808, 0.8746], ["O", 0.7741, 0.7763, 0.4335], ["O", 0.4784, 0.6154, 0.2911], ["Si", 0.6262, 0.7296, 0.2995], ["O", 0.0597, 0.0402, 0.7591], ["O", 0.3437, 0.1356, 0.7453], ["Ga", 0.6109, 0.7215, 0.4481], ["Ga", 0.0802, 0.6396, 0.6003], ["O", 0.7751, 0.0631, 0.858], ["N", 0.9276, 0.813, 0.5453], ["N", 0.3847, 0.9792, 0.655], ["Ga", 0.1574, 0.6629, 0.3212], ["Ga", 0.8015, 0.237, 0.5629], ["O", 0.5457, 0.3456, 0.7698], ["O", 0.9836, 0.1812, 0.8017], ["O", 0.359, 0.6776, 0.808], ["O", 0.3351, 0.3374, 0.2692], ["Ga", 0.7258, 0.5548, 0.3369], ["Ga", 0.4784, 0.4231, 0.5004], ["O", 0.85, 0.9103, 0.8319], ["O", 0.8796, 0.3598, 0.799], ["Ga", 0.7184, 0.0072, 0.4774], ["O", 0.493, 0.9579, 0.8574], ["Ga", 0.9699, 0.1391, 0.5188], ["O", 0.4475, 0.3592, 0.676], ["Ga", 0.1505, 0.5375, 0.6938], ["Ga", 0.3274, 0.8912, 0.4996], ["Ga", 0.626, 0.9656, 0.7347], ["O", 0.5302, 0.5938, 0.496], ["O", 0.9431, 0.4591, 0.4615], ["N", 0.344, 0.2129, 0.3501], ["O", 0.1532, 0.7836, 0.2807], ["Ga", 0.9171, 0.4007, 0.2585], ["O", 0.139, 0.8023, 0.6296], ["Ga", 0.9012, 0.5537, 0.6956], ["Ga", 0.3264, 0.7107, 0.4207], ["O", 0.2309, 0.5548, 0.4569], ["O", 0.2206, 0.7995, 0.8076], ["O", 0.8862, 0.2654, 0.6215], ["O", 0.1055, 0.5359, 0.8356], ["Ga", 0.236, 0.282, 0.3289], ["N", 0.6343, 0.8224, 0.7525], ["Ga", 0.592, 0.349, 0.6846], ["Ga", 0.8835, 0.5148, 0.5143], ["O", 0.7269, 0.4824, 0.4912], ["Ga", 0.4403, 0.2643, 0.2877], ["Ga", 0.2226, 0.9766, 0.6086], ["O", 0.1969, 0.9056, 0.5374], ["N", 0.6627, 0.0005, 0.6616], ["O", 0.269, 0.4582, 0.8493], ["Ga", 0.8718, 0.782, 0.2588], ["O", 0.009, 0.6036, 0.7622], ["O", 0.5472, 0.2524, 0.2459], ["O", 0.2544, 0.6845, 0.6154], ["Ga", 0.0889, 0.1434, 0.6267], ["N", 0.7713, 0.4957, 0.392], ["N", 0.8843, 0.0025, 0.4715], ["O", 0.0094, 0.9256, 0.2905], ["O", 0.6682, 0.1878, 0.8122], ["O", 0.2275, 0.7083, 0.7177], ["Ga", 0.306, 0.3854, 0.6917], ["Ga", 0.2259, 0.4035, 0.4367], ["O", 0.0594, 0.6558, 0.3751], ["Si", 0.784, 0.7155, 0.6816], ["Ga", 0.0522, 0.186, 0.7395], ["O", 0.6299, 0.1559, 0.5825], ["N", 0.4844, 0.9791, 0.7636], ["O", 0.4719, 0.6928, 0.4088], ["O", 0.0144, 0.9483, 0.3971], ["O", 0.464, 0.0784, 0.3596], ["Si", 0.1451, 0.747, 0.7576], ["Ga", 0.3863, 0.8355, 0.8105], ["N", 0.0365, 0.655, 0.5353], ["O", 0.3544, 0.7545, 0.5213], ["O", 0.9673, 0.7645, 0.2107], ["O", 0.7908, 0.3622, 0.3061], ["O", 0.8582, 0.638, 0.2919], ["O", 0.3076, 0.3578, 0.4841], ["Ga", 0.2595, 0.3637, 0.5485], ["N", 0.6184, 0.2493, 0.4401], ["Ga", 0.4788, 0.7037, 0.5276], ["O", 0.3551, 0.117, 0.4383], ["Ga", 0.0426, 0.93, 0.7101], ["Ga", 0.1662, 0.9346, 0.2942], ["O", 0.0164, 0.5383, 0.6585], ["O", 0.61, 0.8478, 0.3161], ["O", 0.0661, 0.2857, 0.4561], ["Ga", 0.0652, 0.3559, 0.6109], ["Ga", 0.9261, 0.3008, 0.4523], ["Ga", 0.6199, 0.2988, 0.5611], ["Si", 0.5253, 0.0714, 0.8194], ["O", 0.4967, 0.2746, 0.5145], ["O", 0.5424, 0.4235, 0.4345], ["Ga", 0.926, 0.8888, 0.6046], ["N", 0.4869, 0.7068, 0.6566], ["O", 0.2847, 0.6562, 0.3523], ["Si", 0.4808, 0.166, 0.4734], ["Si", 0.0173, 0.4788, 0.7882], ["N", 0.8327, 0.1796, 0.5043], ["Ga", 0.6694, 0.5143, 0.7644], ["O", 0.4445, 0.1399, 0.8293], ["N", 0.096, 0.2445, 0.5677], ["Si", 0.6743, 0.4118, 0.4378], ["Ga", 0.2795, 0.8084, 0.6588], ["Ga", 0.5242, 0.6681, 0.7205], ["Ga", 0.604, 0.1191, 0.3971], ["Ga", 0.82, 0.8691, 0.5203], ["Ga", 0.7205, 0.2755, 0.7507], ["Ga", 0.1978, 0.5919, 0.5212], ["O", 0.8794, 0.4859, 0.2114], ["Si", 0.8337, 0.267, 0.3301], ["O", 0.3298, 0.5502, 0.5547], ["N", 0.7483, 0.4336, 0.7229], ["O", 0.0817, 0.4373, 0.7467], ["O", 0.5848, 0.1905, 0.697], ["O", 0.2159, 0.3017, 0.7464], ["N", 0.6438, 0.8368, 0.5095], ["Si", 0.0452, 0.7984, 0.5196], ["O", 0.2925, 0.0733, 0.2621], ["Ga", 0.4141, 0.0512, 0.7187], ["Si", 0.3975, 0.2871, 0.6183], ["O", 0.4062, 0.5123, 0.7433], ["O", 0.8397, 0.9733, 0.3701], ["Si", 0.255, 0.5806, 0.8466], ["O", 0.5598, 0.4206, 0.3247], ["Ga", 0.9986, 0.0234, 0.3402], ["N", 0.2834, 0.8285, 0.4362], ["Ga", 0.9903, 0.6547, 0.2484], ["O", 0.8881, 0.0084, 0.5713], ["O", 0.9077, 0.3358, 0.3828], ["O", 0.2787, 0.6564, 0.8988], ["O", 0.4128, 0.3869, 0.5718], ["O", 0.7198, 0.7683, 0.2517], ["Ga", 0.3166, 0.4038, 0.797], ["Si", 0.4145, 0.2273, 0.7923], ["Si", 0.3455, 0.0882, 0.3784], ["O", 0.7134, 0.6372, 0.8076], ["N", 0.77, 0.8043, 0.6381], ["O", 0.6823, 0.6795, 0.3429], ["O", 0.7752, 0.1499, 0.7391], ["O", 0.6515, 0.6076, 0.7077], ["Ga", 0.6849, 0.9643, 0.3624], ["Ga", 0.6445, 0.8423, 0.6416], ["Ga", 0.012, 0.0475, 0.8237], ["O", 0.3459, 0.2847, 0.8242], ["O", 0.5638, 0.3364, 0.6157], ["N", 0.2161, 0.4572, 0.6555], ["O", 0.0311, 0.7971, 0.4603], ["Si", 0.8825, 0.921, 0.4206], ["N", 0.0797, 0.9858, 0.6413], ["O", 0.0727, 0.1856, 0.3277], ["O", 0.0781, 0.4786, 0.5655], ["O", 0.2143, 0.9548, 0.3626], ["Ga", 0.5579, 0.0661, 0.6383], ["O", 0.3452, 0.1436, 0.5984], ["Ga", 0.9234, 0.5052, 0.3969], ["Ga", 0.45, 0.3802, 0.3774], ["O", 0.4665, 0.0473, 0.5039], ["O", 0.121, 0.8446, 0.729], ["Ga", 0.835, 0.1339, 0.6684], ["Ga", 0.7556, 0.7924, 0.7826], ["Ga", 0.3441, 0.6004, 0.622], ["O", 0.7945, 0.3851, 0.5594], ["Ga", 0.1367, 0.8151, 0.4112], ["Ga", 0.3974, 0.5946, 0.3491], ["O", 0.9236, 0.268, 0.2851], ["N", 0.3167, 0.4254, 0.3748], ["Ga", 0.8353, 0.1844, 0.8095], ["H", 0.6229, 0.2769, 0.2651], ["H", 0.7911, 0.4614, 0.2123], ["H", 0.3447, 0.051, 0.2428], ["H", 0.3879, 0.4291, 0.268], ["H", 0.2088, 0.6676, 0.9074], ["H", 0.804, 0.9535, 0.845], ["H", 0.1968, 0.1495, 0.8654], ["H", 0.6881, 0.0318, 0.8672]]}, "structure_after_r2scan": {"lattice_angstrom": [[12.271, 0.0, 0.0], [-6.135, 10.627, 0.0], [0.0, 0.0, 27.108]], "sites_fractional": [["Mo", 0.2084, 0.6602, 0.052], ["Te", 0.8747, 0.3266, 0.9864], ["Te", 0.8744, 0.3258, 0.117], ["Mo", 0.3754, 0.9988, 0.0531], ["Te", 0.043, 0.6621, 0.9853], ["Te", 0.0439, 0.6624, 0.1178], ["Mo", 0.2062, 0.1594, 0.0522], ["Te", 0.8757, 0.8295, 0.9856], ["Te", 0.8746, 0.8299, 0.1169], ["Mo", 0.3763, 0.4959, 0.0522], ["Te", 0.0422, 0.162, 0.9848], ["Te", 0.0413, 0.1604, 0.1191], ["Mo", 0.5438, 0.8276, 0.0527], ["Te", 0.2083, 0.4926, 0.9863], ["Te", 0.2089, 0.4943, 0.1187], ["Mo", 0.543, 0.3272, 0.0519], ["Te", 0.2093, 0.9954, 0.9854], ["Te", 0.2071, 0.9946, 0.1195], ["Mo", 0.7066, 0.6615, 0.0514], ["Te", 0.3748, 0.3273, 0.9861], ["Te", 0.3753, 0.3272, 0.118], ["Mo", 0.8753, 0.9979, 0.0514], ["Te", 0.5408, 0.6616, 0.985], ["Te", 0.5423, 0.6609, 0.1192], ["Mo", 0.7046, 0.1582, 0.0519], ["Te", 0.3777, 0.8326, 0.9881], ["Te", 0.3754, 0.8285, 0.1184], ["Mo", 0.8763, 0.4962, 0.0519], ["Te", 0.5404, 0.1608, 0.985], ["Te", 0.5424, 0.1626, 0.1195], ["Mo", 0.0437, 0.8289, 0.052], ["Te", 0.7086, 0.4949, 0.9854], ["Te", 0.7084, 0.496, 0.1174], ["Mo", 0.0431, 0.3262, 0.0523], ["Te", 0.7066, 0.9935, 0.9854], ["Te", 0.7088, 0.9949, 0.119], ["N", 0.6146, 0.984, 0.4229], ["O", 0.2474, 0.2585, 0.6414], ["O", 0.8623, 0.8023, 0.7282], ["N", 0.9853, 0.1646, 0.6774], ["O", 0.8593, 0.6524, 0.6602], ["O", 0.0502, 0.548, 0.2729], ["O", 0.7085, 0.1268, 0.3434], ["O", 0.1089, 0.0712, 0.8733], ["O", 0.7655, 0.7723, 0.4361], ["O", 0.4696, 0.6098, 0.292], ["Si", 0.6168, 0.7241, 0.3013], ["O", 0.0497, 0.0375, 0.7589], ["O", 0.3388, 0.1357, 0.7467], ["Ga", 0.601, 0.7166, 0.4485], ["Ga", 0.0745, 0.6356, 0.6014], ["O", 0.7634, 0.0533, 0.8555], ["N", 0.9188, 0.8071, 0.5458], ["N", 0.3762, 0.9764, 0.6564], ["Ga", 0.1494, 0.6594, 0.3209], ["Ga", 0.7936, 0.234, 0.5642], ["O", 0.547, 0.3374, 0.7763], ["O", 0.9731, 0.1772, 0.8025], ["O", 0.3475, 0.6715, 0.7999], ["O", 0.3242, 0.3321, 0.2703], ["Ga", 0.7178, 0.5509, 0.3371], ["Ga", 0.4675, 0.4183, 0.5007], ["O", 0.8427, 0.9066, 0.8313], ["O", 0.867, 0.358, 0.8004], ["Ga", 0.7091, 0.0031, 0.4785], ["O", 0.4853, 0.9503, 0.8585], ["Ga", 0.9619, 0.1364, 0.5196], ["O", 0.4408, 0.3515, 0.6769], ["Ga", 0.1426, 0.534, 0.6944], ["Ga", 0.3189, 0.8875, 0.4998], ["Ga", 0.6161, 0.9655, 0.7362], ["O", 0.5216, 0.5887, 0.4961], ["O", 0.9376, 0.4579, 0.4627], ["N", 0.336, 0.2094, 0.3502], ["O", 0.1449, 0.7799, 0.2815], ["Ga", 0.9078, 0.3961, 0.2581], ["O", 0.1318, 0.7986, 0.6297], ["Ga", 0.8932, 0.5501, 0.6963], ["Ga", 0.3177, 0.7076, 0.42], ["O", 0.2196, 0.5518, 0.457], ["O", 0.2104, 0.7966, 0.8081], ["O", 0.8796, 0.2647, 0.6225], ["O", 0.0989, 0.5301, 0.834], ["Ga", 0.2264, 0.2771, 0.3298], ["N", 0.6329, 0.8233, 0.7489], ["Ga", 0.5901, 0.3482, 0.6817], ["Ga", 0.8747, 0.5122, 0.5146], ["O", 0.7167, 0.4764, 0.4923], ["Ga", 0.4314, 0.2599, 0.2874], ["Ga", 0.2136, 0.9726, 0.6102], ["O", 0.1883, 0.9035, 0.5377], ["N", 0.6542, 0.9999, 0.6632], ["O", 0.2672, 0.4609, 0.8493], ["Ga", 0.8639, 0.7782, 0.2587], ["O", 0.9983, 0.6011, 0.7628], ["O", 0.5416, 0.2552, 0.2459], ["O", 0.2459, 0.68, 0.6178], ["Ga", 0.0795, 0.141, 0.6277], ["N", 0.7636, 0.4937, 0.3933], ["N", 0.8752, 0.9978, 0.4729], ["O", 0.0002, 0.9217, 0.2919], ["O", 0.6572, 0.1824, 0.8142], ["O", 0.2149, 0.7039, 0.7182], ["Ga", 0.2989, 0.3801, 0.693], ["Ga", 0.216, 0.3999, 0.4371], ["O", 0.0514, 0.6517, 0.3754], ["Si", 0.7748, 0.7097, 0.6815], ["Ga", 0.0423, 0.1837, 0.7405], ["O", 0.6223, 0.155, 0.5833], ["N", 0.4744, 0.975, 0.7652], ["O", 0.4621, 0.6876, 0.4096], ["O", 0.0051, 0.9428, 0.3986], ["O", 0.4558, 0.0745, 0.361], ["Si", 0.1353, 0.7445, 0.7582], ["Ga", 0.3739, 0.8282, 0.8138], ["N", 0.033, 0.6517, 0.5349], ["O", 0.3387, 0.7477, 0.5223], ["O", 0.9634, 0.7643, 0.2122], ["O", 0.783, 0.359, 0.3069], ["O", 0.8498, 0.6345, 0.2926], ["O", 0.2974, 0.3563, 0.4851], ["Ga", 0.2523, 0.3661, 0.5496], ["N", 0.6103, 0.2455, 0.441], ["Ga", 0.4639, 0.6953, 0.5272], ["O", 0.3457, 0.1133, 0.4388], ["Ga", 0.0333, 0.9274, 0.7102], ["Ga", 0.1567, 0.9301, 0.2939], ["O", 0.0074, 0.5336, 0.6589], ["O", 0.598, 0.8409, 0.3183], ["O", 0.0564, 0.2824, 0.4571], ["Ga", 0.0583, 0.3552, 0.6113], ["Ga", 0.9164, 0.2973, 0.4531], ["Ga", 0.6136, 0.298, 0.5598], ["Si", 0.515, 0.0642, 0.8213], ["O", 0.4867, 0.2699, 0.5147], ["O", 0.5321, 0.4175, 0.4351], ["Ga", 0.917, 0.8848, 0.6051], ["N", 0.4751, 0.7059, 0.6606], ["O", 0.2755, 0.6511, 0.3527], ["Si", 0.4713, 0.1617, 0.4737], ["Si", 0.0051, 0.4748, 0.7882], ["N", 0.8249, 0.1763, 0.5055], ["Ga", 0.656, 0.5085, 0.7642], ["O", 0.4307, 0.1286, 0.8317], ["N", 0.0888, 0.243, 0.5688], ["Si", 0.6649, 0.4076, 0.4382], ["Ga", 0.2726, 0.8059, 0.6601], ["Ga", 0.5115, 0.664, 0.7234], ["Ga", 0.5965, 0.1163, 0.3977], ["Ga", 0.8083, 0.8621, 0.5209], ["Ga", 0.7058, 0.2757, 0.7545], ["Ga", 0.1706, 0.5954, 0.5164], ["O", 0.8756, 0.4848, 0.2115], ["Si", 0.8262, 0.2639, 0.3306], ["O", 0.3302, 0.5489, 0.558], ["N", 0.739, 0.431, 0.7228], ["O", 0.0612, 0.429, 0.7449], ["O", 0.5767, 0.1888, 0.6971], ["O", 0.2055, 0.3006, 0.7477], ["N", 0.631, 0.8307, 0.5098], ["Si", 0.0383, 0.7959, 0.5197], ["O", 0.2818, 0.0724, 0.2636], ["Ga", 0.4071, 0.0496, 0.7201], ["Si", 0.3888, 0.2817, 0.6189], ["O", 0.4051, 0.5035, 0.7448], ["O", 0.8297, 0.967, 0.3714], ["Si", 0.2503, 0.5806, 0.8426], ["O", 0.5523, 0.416, 0.3256], ["Ga", 0.9889, 0.0178, 0.3412], ["N", 0.2711, 0.8221, 0.4371], ["Ga", 0.9821, 0.6497, 0.2476], ["O", 0.8813, 0.0045, 0.5717], ["O", 0.8987, 0.3329, 0.3839], ["O", 0.2892, 0.6805, 0.8882], ["O", 0.4017, 0.3789, 0.5722], ["O", 0.7123, 0.7653, 0.2545], ["Ga", 0.3098, 0.3984, 0.7984], ["Si", 0.4088, 0.2219, 0.7951], ["Si", 0.3368, 0.0849, 0.3786], ["O", 0.7, 0.6334, 0.8065], ["N", 0.76, 0.798, 0.6379], ["O", 0.6698, 0.6728, 0.3457], ["O", 0.7651, 0.1486, 0.7407], ["O", 0.6424, 0.6023, 0.7072], ["Ga", 0.6756, 0.96, 0.3632], ["Ga", 0.6373, 0.839, 0.6481], ["Ga", 0.0046, 0.0445, 0.8241], ["O", 0.3389, 0.2803, 0.8253], ["O", 0.5575, 0.336, 0.6144], ["N", 0.2087, 0.4531, 0.6569], ["O", 0.022, 0.7899, 0.4607], ["Si", 0.8733, 0.9163, 0.4218], ["N", 0.0709, 0.9828, 0.6416], ["O", 0.0629, 0.1818, 0.3326], ["O", 0.0738, 0.4784, 0.5659], ["O", 0.2057, 0.9517, 0.3627], ["Ga", 0.5498, 0.0649, 0.6394], ["O", 0.3388, 0.1382, 0.5997], ["Ga", 0.9153, 0.502, 0.3972], ["Ga", 0.442, 0.377, 0.3774], ["O", 0.4582, 0.0429, 0.5039], ["O", 0.1127, 0.8427, 0.7291], ["Ga", 0.8255, 0.1348, 0.6709], ["Ga", 0.7492, 0.7903, 0.7821], ["Ga", 0.3375, 0.5978, 0.6236], ["O", 0.7886, 0.3834, 0.5601], ["Ga", 0.1268, 0.812, 0.4104], ["Ga", 0.3881, 0.5893, 0.3497], ["O", 0.9171, 0.2656, 0.286], ["N", 0.3075, 0.4208, 0.3759], ["Ga", 0.8249, 0.182, 0.8106], ["H", 0.618, 0.2836, 0.2651], ["H", 0.7879, 0.4604, 0.2065], ["H", 0.3007, 0.0544, 0.231], ["H", 0.3742, 0.4234, 0.2664], ["H", 0.2214, 0.6796, 0.9066], ["H", 0.7955, 0.9494, 0.8445], ["H", 0.1918, 0.1412, 0.8657], ["H", 0.682, 0.0257, 0.8704]]}, "definitions": "The barrier for holes is the channel's valence edge less the insulator's, and that for electrons is the insulator's conduction edge less the channel's. By our own rule, the glass's valence edge passes over one filled level for every 20 anions, which in oxides usually puts it 0.2 to 0.7 eV under the highest, and with nitrogen can put it further. Its conduction edge passes over up to as many empty levels that are spread over fewer than ten atoms.", "run_times": ["r²SCAN and HSE06 on the channel in our DFT code, 2 runs (3 to 12 atoms): 17 to 235 s each on 16 vCPUs (AMD EPYC, Intel Xeon).", "melt, quench and vibrations of the glass with PET-MAD, 6 runs (125 atoms): 1,916 to 2,799 s each on 4 vCPUs (AMD EPYC).", "r²SCAN relaxation of the glass in our DFT code, 6 runs (125 atoms): 270 to 774 s each on 16 vCPUs (AMD EPYC, Intel Xeon).", "levels of the glass in our DFT code, once with HSE06 and twice with dielectric-dependent PBE0, 6 runs (125 atoms): 382 to 780 s each on 16 vCPUs (AMD EPYC).", "melt and quench of the film with PET-MAD, 16 runs (183 atoms): 1,636 to 3,829 s each on 4 vCPUs (AMD EPYC, Intel Xeon).", "relaxation of the sheet on the film with PET-MAD and D3, 16 runs (219 atoms): 461 to 968 s each on 4 vCPUs (AMD EPYC, Intel Xeon).", "r²SCAN+rVV10 relaxation of the stack in our DFT code, 16 runs (219 atoms): 124 to 299 s each on 16 vCPUs (AMD EPYC, Intel Xeon)."]}